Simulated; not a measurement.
{"formula": "C11H13Cl2N3OPt", "space_group": "P-1", "property": "relaxed structure and formation energy", "method": {"name": "r²SCAN+rVV10", "program": "dft", "known_error": "On molecular and organic crystals with hydrogen in our tests, none with a Hubbard U, it put 14 formation energies 0.1 eV per atom below their measured enthalpies, and made volumes 5% too small, on average. Its competing phases and elements may have used any of our builds. Put on one zero, their energies agreed within 0.13 meV per atom in nine of ten, but about one magnetic run in fifty ended in another state."}, "notes": ["The values with spin–orbit coupling rest on a further run, with no atom moved. All the others leave it out.", "The hull is built from a list of measured and predicted phases of these elements, in the same method. Most of those were relaxed by a learned potential and then loosely by DFT, which in a few left the potential's cell as it was.", "In our tests the cohesive energies of 22 transition metals missed by 0.4 eV per atom on average, and a compound carries its elements' errors in proportion.", "The formation energy leaves out zero-point energy, which matters with so much hydrogen, and in our tests those of compounds rich in N–H bonds lay 0.06 to 0.19 eV per atom below their measured enthalpies.", "The cohesive energy is relative to free atoms, and not to free molecules.", "An organic compound can lie far above the hull and still keep, since its bonds change only over high barriers.", "The groups are judged by their atoms' distances, and leave out bonds to metals.", "A label such as N1 counts that element's sites, in the structure's order.", "The formation energy is relative to N₂ molecules, H₂ molecules, fcc Pt, graphite, O₂ molecules and Cl₂ molecules.", "Our list of phases has no other structure of this formula, so none was compared.", "In a crystal of molecules, the gap in r²SCAN+rVV10 was typically 35 to 45% narrower than by G₀W₀ in our tests.", "With spin–orbit coupling a gap in r²SCAN+rVV10 is usually too narrow, so it needn't be nearer the real one than the gap without."], "values": {"formation_energy_eV_per_atom": -0.192, "energy_above_hull_meV_per_atom": 233, "cohesive_energy_eV_per_atom": 4.75, "band_gap_eV": 2.5, "gap_is_direct": false, "least_direct_gap_eV": 2.52, "density_g_per_cm3": 2.36, "volume_Å3_per_atom": 10.63, "magnetic_order": "none", "formation_energy_with_spin_orbit_eV_per_atom": -0.191, "band_gap_with_spin_orbit_eV": 2.26, "least_direct_gap_with_spin_orbit_eV": 2.28, "covalent_groups_of_non_metals_per_formula_unit": {"C8H7N3": 1, "C3H6O": 1}, "dimensions_of_bonding": 0, "is_polar": false, "nearest_neighbours_Å": {"N–H": 1.03, "H–C": 1.08, "C–O": 1.23, "N–N": 1.33, "N–C": 1.34, "N–Pt": 1.97, "Pt–Cl": 2.3}, "neighbours": {"N1": "1 H at 1.03 Å, 1 N at 1.33 Å and 1 C at 1.35 Å (N–N–C 110°)", "N2": "1 N at 1.33 Å, 1 C at 1.35 Å (N–N–C 108°) and 1 Pt at 1.97 Å", "N3": "2 C at 1.34 and 1.37 Å (119° apart) and 1 Pt at 2.03 Å", "H1, H3, H4, H5, H6, H7, H8, H9, H10, H11, H12 and H13": "1 C at 1.08 to 1.10 Å", "H2": "1 N at 1.03 Å, facing 1 O at 1.84 Å (N–H···O 142°)", "Pt": "2 N at 1.97 and 2.03 Å (79° apart) and 2 Cl at 2.30 and 2.31 Å [PtN₂Cl₂ square, angles 79 to 96°]", "C1 and C2": "1 H at 1.08 Å, 1 N at 1.34 to 1.35 Å and 1 C at 1.38 Å (N–C–C 108 to 122°)", "C3 and C4": "1 N at 1.35 to 1.37 Å and 2 C at 1.39 to 1.44 Å", "C5 and C11": "3 H at 1.09 to 1.10 Å and 1 C at 1.49 to 1.50 Å", "C6": "1 O at 1.23 Å and 2 C at 1.49 and 1.50 Å", "C7, C8, C9 and C10": "1 H at 1.08 to 1.09 Å and 2 C at 1.38 to 1.40 Å (C–C–C 105 to 119°)", "O": "1 C at 1.23 Å", "Cl1 and Cl2": "1 Pt at 2.30 to 2.31 Å"}, "shortest_distances_of_other_pairs_Å": {"Pt–Pt": 3.34}, "lowest_mixture_of_other_formulas": [{"formula": "NH4Cl", "space_group": "P-43m", "share_of_atoms": 0.387, "formation_energy_eV_per_atom": -0.706, "structure_is_from": "the Materials Project"}, {"formula": "C", "share_of_atoms": 0.355}, {"formula": "NH3·H2O", "space_group": "Pbca", "share_of_atoms": 0.226, "formation_energy_eV_per_atom": -0.675}, {"formula": "Pt", "share_of_atoms": 0.032}], "energy_above_that_mixture_meV_per_atom": 233}, "structure": {"cell": {"a": 8.929, "b": 8.668, "c": 9.643, "alpha": 102.08, "beta": 99.94, "gamma": 110.4}, "sites": [["N", "2i", 0.0478, 0.184, 0.1202], ["N", "2i", 0.051, 0.2469, 0.0057], ["N", "2i", 0.0861, 0.3606, 0.7849], ["H", "2i", -0.0159, 0.4429, 0.6231], ["H", "2i", 0.0494, 0.839, 0.8325], ["H", "2i", 0.1331, 0.0668, 0.4815], ["H", "2i", 0.2056, 0.1073, 0.2525], ["H", "2i", 0.2332, 0.5183, 0.5247], ["H", "2i", 0.2187, 0.9242, 0.4], ["H", "2i", 0.3538, 0.1286, 0.5183], ["H", "2i", 0.3693, 0.8447, 0.7585], ["H", "2i", 0.4056, 0.2044, 0.0715], ["H", "2i", 0.414, 0.8477, 0.5835], ["H", "2i", 0.4676, 0.3552, 0.8606], ["H", "2i", 0.4825, 0.4791, 0.6513], ["H", "2i", 0.4914, 0.0401, 0.7281], ["Pt", "2i", 0.1053, 0.6948, 0.1216], ["C", "2i", 0.0937, 0.4251, 0.6705], ["C", "2i", 0.1884, 0.1605, 0.1625], ["C", "2i", 0.1958, 0.2653, 0.9734], ["C", "2i", 0.2193, 0.3346, 0.8517], ["C", "2i", 0.2337, 0.0236, 0.4994], ["C", "2i", 0.235, 0.9468, 0.6246], ["C", "2i", 0.233, 0.4675, 0.6182], ["C", "2i", 0.2869, 0.2102, 0.0707], ["C", "2i", 0.3631, 0.3765, 0.8052], ["C", "2i", 0.3702, 0.4448, 0.6876], ["C", "2i", 0.3859, 0.9157, 0.6779], ["O", "2i", 0.117, 0.9107, 0.6782], ["Cl", "2i", 0.275, 0.6289, 0.2871], ["Cl", "2i", 0.3059, 0.7709, -0.001]], "relaxed_in": "r²SCAN+rVV10", "before_relaxation": {"source": "a measured one from the Crystallography Open Database", "space_group": "P-1", "cell": {"a": 8.951, "b": 8.997, "c": 9.664, "alpha": 102, "beta": 98.89, "gamma": 108.26}, "sites": [["N", "2i", 0.0485, 0.1893, 0.1172], ["N", "2i", 0.0502, 0.2484, 0.0046], ["N", "2i", 0.0875, 0.3614, 0.7821], ["H", "2i", 0.0154, 0.4583, 0.6306], ["H", "2i", 0.0302, 0.8291, 0.8401], ["H", "2i", 0.1281, 0.0206, 0.4746], ["H", "2i", 0.201, 0.1167, 0.2311], ["H", "2i", 0.2493, 0.5219, 0.5502], ["H", "2i", 0.2496, 0.9412, 0.4219], ["H", "2i", 0.315, 0.1178, 0.5267], ["H", "2i", 0.3716, 0.879, 0.7704], ["H", "2i", 0.3823, 0.2067, 0.0707], ["H", "2i", 0.4101, 0.8505, 0.6163], ["H", "2i", 0.4544, 0.3586, 0.8533], ["H", "2i", 0.4632, 0.4608, 0.6518], ["H", "2i", 0.473, 0.0268, 0.7213], ["Pt", "2i", 0.102, 0.6896, 0.1241], ["C", "2i", 0.102, 0.434, 0.6737], ["C", "2i", 0.179, 0.162, 0.156], ["C", "2i", 0.1989, 0.27, 0.9755], ["C", "2i", 0.22, 0.333, 0.85], ["C", "2i", 0.232, 0.012, 0.502], ["C", "2i", 0.238, 0.945, 0.628], ["C", "2i", 0.242, 0.473, 0.626], ["C", "2i", 0.28, 0.212, 0.068], ["C", "2i", 0.365, 0.374, 0.805], ["C", "2i", 0.371, 0.439, 0.688], ["C", "2i", 0.386, 0.924, 0.689], ["O", "2i", 0.122, 0.906, 0.6799], ["Cl", "2i", 0.2639, 0.6228, 0.2891], ["Cl", "2i", 0.302, 0.7615, 0.0033]]}}, "measured": ["Measured at an unlisted temperature: a = 8.951 Å, b = 8.997 Å, c = 9.664 Å, α = 102.00°, β = 98.89° and γ = 108.26° (Holland et al., Dalton transactions, 2011; COD 7015255). The relaxed volume is 6.2% smaller. In the measured cell, the relaxed fractional coordinates put every atom but H within 0.12 Å of its measured place, and every H within 0.40 Å. A measured place of H is often rough, above all where it was found with X-rays, which hardly see H and put it too near the atom that it is bonded to. One C atom's 2 nearest C in the measured crystal lie at a mean of 1.46 Å, and in the relaxed one the same atoms lie at a mean of 1.49 Å. Either the calculation or the measurement may be at fault, since published coordinates are often much less sure than the cell."], "notes_on_the_results": {"notes": ["DFT reaches this structure both by itself and after a learned potential has taken the relaxation's first steps. No distortion of lower symmetry was looked for, except any that an order of spins or orbitals brings, so the crystal may be unstable against one.", "Its volume ends 6% smaller than in the measured structure from which it began. The calculation leaves out thermal and zero-point expansion.", "The strongest bonds, judged by their lengths, form separate PtC₈N₃H₇Cl₂ and C₃H₆O groups, and the shortest contact between those is H–O at 1.84 Å. Between atoms other than H it is N–O at 2.73 Å.", "No moments survive from a start with parallel spins.", "The band gap is indirect, from the zone-boundary point k = (0.5, −0.5, 0) to the zone-boundary point k = (0, 0.5, −0.5). The least direct gap lies at the zone-boundary point k = (0, 0.5, −0.5). Here k is in the reciprocal axes of the conventional cell."]}, "run_times": {"relaxation_and_ground_state": ["The learned potential PET-MAD, first guess at the structure, which DFT may not use (62 atoms): 62 s on 4 vCPUs (AMD EPYC).", "r²SCAN+rVV10 single point, 3 runs (62 atoms): from 12 s (12 k-points) to 38 s (18 k-points, spin-polarised) on 16 vCPUs (Intel Xeon), summing to 82 s.", "r²SCAN+rVV10 relaxation, 5 runs (62 atoms): from 12 s (12 k-points, 2 steps) to 73 s (18 k-points, 14 steps) on 16 vCPUs, summing to 3.5 min.", "r²SCAN+rVV10 single point with band energies, 3 runs (62 atoms, 18 k-points): from 20 s (bands at 15 k-points) to 58 s (bands at 53 k-points) on 16 vCPUs (Intel Xeon), summing to 2.0 min.", "r²SCAN+rVV10+SOC single point with band energies, 2 runs (62 atoms, 12 k-points): 29 s (bands at 13 k-points) and 36 s (with a search for the band edges over many further k-points) on 16 vCPUs (Intel Xeon).", "Together these used 2.2 vCPU-hours."]}}